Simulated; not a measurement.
{"material": "VP₄ on Si(111)", "family": "metallic compounds on silicon and germanium", "design": {"semiconductor": "Si", "face": "(111)", "contact": "VP4"}, "name": "VP₄ on Si(111)", "semiconductor": "Si", "semiconductor_face": "(111)", "contact": "VP4", "contact_structure": "relaxed from COD 1536132", "contact_space_group": "C2/c", "spin": "none, so any magnetic order is left out", "terminating_element": null, "segregated_element": null, "method": "Periodic cells of alternating semiconductor and contact, each with two interfaces and its own orientation of the contact, which takes the strain. The learned potential PET-MAD chose each cell's endings and arrangement. Our DFT code then relaxed all but the semiconductor's middle in r²SCAN (PAW, 480 eV). A barrier joins r²SCAN's Fermi level to the bulk's HSE06 band edges through the electrostatic potential in that middle, with spin–orbit coupling in the valence edge. It and the interface energy are means of the cell's two interfaces. The interface energy is against the bulk semiconductor and the strained contact, whose strain energy is the learned potential's, at the chemical potentials given, which are in the middle of any range that is left free, and against the pure element for any added atoms. That with no reservoir has each cell at the potentials that favour it least, of those that the two crystals allow. A relaxation has settled once its forces are under 0.12 eV/Å and the next step promises under 0.03 eV, or once they are under 0.35 eV/Å and two steps have gained under 0.03 eV.", "check_against_measurements": {"summary": "This method failed its comparison with measurements on such contacts. Against published barriers of 12 compound contacts on Si and Ge, half of them sputtered nitrides and most with one reading, it was 0.30 eV off (root mean square). The difference between two contacts was 0.36 eV off, which is worse than the 0.26 eV of predicting none, and had the right sign in only 7 of 18 pairs that differ by 0.2 eV or more. Three of the nitrides, including the worst miss, had an amorphous layer at the interface, which the calculation lacks, but it fails without them too. SiGe and interface energies are unchecked. So these values are this method's, and aren't known to be a real contact's.", "properties": {}}, "notes": ["every interface is clean and at 0 K; the search lets the outer 3 to 4 Å of each crystal mix, which for a reactive metal can take up most or all of the contact, as that may be only 11 Å thick", "the search is short and can miss the lowest arrangement, and the barriers have no image lowering or band bending", "the k-mesh is shifted to leave out the zone's centre, so states at a band's very edge aren't sampled; a negative barrier means that the Fermi level lies in the band, and its size is rough", "VASP supplied the band edges' small steps from the k-mesh to the true extrema, and the spin–orbit shift"], "caution": "Some of these results are doubtful; see the notes after them.", "electron_barrier_eV": 0.26, "hole_barrier_eV": 0.86, "hse06_band_gap_eV": 1.12, "interface_energy_J_per_m2": 1.12, "interface_energy_with_no_reservoir_J_per_m2": 1.18, "values_are": "means over the cells", "cells_without_a_result": 0, "barrier_standard_error_eV": 0.09, "barrier_standard_error_is": "from these cells' scatter", "chemical_potentials_against_the_elements_eV": {"Si": 0.0, "V": -1.02, "P": -0.25}, "cells": [{"contact_face": "(010)", "contact_strains_percent": [2.1, -1.7], "area_angstrom2": 115.3, "formula": "P71Si144V16", "electron_barrier_eV": 0.08, "hole_barrier_eV": 1.04, "interface_energy_J_per_m2": 1.11, "k_mesh": [4, 2, 1], "largest_force_eV_per_angstrom": 0.111, "relaxation_settled": true, "thickest_mixed_layer_angstrom": 0.0, "contact_atoms": 87, "contact_atoms_over_3.6_angstrom_from_the_semiconductors": 64, "structure_from_the_learned_potential": {"lattice_angstrom": [[-1.923, -9.993, 0.0], [11.539, 0.0, 0.0], [-1.934, 4.794, 37.549]], "species": ["V", "V", "P", "V", "P", "V", "P", "P", "P", "P", "P", "P", "P", "P", "P", "P", "P", "P", "P", "P", "P", "P", "P", "P", "Si", "Si", "Si", "Si", "Si", "Si", "Si", "Si", "Si", "Si", "Si", "Si", "Si", "Si", "Si", "Si", "Si", "Si", "Si", "Si", "Si", "Si", "Si", "Si", "Si", "Si", "Si", "Si", "Si", "Si", "Si", "Si", "Si", "Si", "Si", "Si", "Si", "Si", "Si", "Si", "Si", "Si", "Si", "Si", "Si", "Si", "Si", "Si", "Si", "Si", "Si", "Si", "Si", "Si", "Si", "Si", "Si", "Si", "Si", "Si", "Si", "Si", "Si", "Si", "Si", "Si", "Si", "Si", "Si", "Si", "Si", "Si", "Si", "Si", "Si", "Si", "Si", "Si", "Si", "Si", "Si", "Si", "Si", "Si", "Si", "Si", "Si", "Si", "Si", "Si", "Si", "Si", "Si", "Si", "Si", "Si", "Si", "Si", "Si", "Si", "Si", "Si", "Si", "Si", "Si", "Si", "Si", "Si", "Si", "Si", "Si", "Si", "Si", "Si", "Si", "Si", "Si", "Si", "Si", "Si", "Si", "Si", "Si", "Si", "Si", "Si", "Si", "Si", "Si", "Si", "Si", "Si", "Si", "Si", "Si", "Si", "Si", "Si", "Si", "Si", "Si", "Si", "Si", "Si", "P", "P", "P", "P", "P", "P", "P", "P", "P", "P", "P", "P", "P", "P", "P", "P", "P", "P", "V", "P", "V", "V", "V", "V", "V", "V", "V", "P", "P", "P", "P", "P", "P", "P", "P", "P", "P", "P", "P", "P", "P", "P", "P", "P", "P", "P", "P", "P", "P", "P", "P", "P", "P", "P", "P", "P", "P", "P", "P", "V", "V", "V", "V"], "cartesian_positions_angstrom": [[7.823, -7.374, -15.407], [1.811, -7.388, -15.4], [3.709, -5.914, -15.319], [5.873, -2.328, -15.306], [7.841, -0.982, -15.374], [-0.134, -2.341, -15.299], [3.915, -3.732, -15.244], [5.984, -8.841, -15.213], [1.84, -1.01, -15.222], [9.669, -5.905, -15.154], [9.458, -3.734, -15.132], [-0.201, -8.82, -15.049], [5.595, -6.356, -14.283], [0.124, -6.195, -14.187], [7.574, -3.741, -13.849], [9.313, -8.668, -13.788], [0.561, -4.011, -13.702], [10.732, -0.826, -13.594], [2.719, -8.528, -13.536], [4.929, -0.959, -13.475], [4.959, -8.221, -13.358], [2.834, -3.662, -13.349], [7.585, -1.652, -13.377], [2.741, -1.442, -13.227], [9.619, -7.897, -11.588], [7.667, -4.374, -11.58], [9.743, -1.067, -11.529], [0.05, -4.384, -11.466], [2.023, -7.919, -11.4], [5.703, -1.088, -11.313], [3.727, -4.38, -11.314], [5.731, -7.853, -11.256], [1.986, -1.107, -11.111], [0.027, -6.706, -10.895], [7.73, -6.656, -10.839], [9.62, -3.302, -10.742], [5.743, -3.338, -10.666], [3.821, -6.652, -10.596], [7.746, -0.079, -10.573], [-1.905, -9.976, -10.512], [1.86, -3.331, -10.39], [3.884, 0.0, -10.338], [0.006, -6.667, -8.414], [7.709, -6.646, -8.389], [9.617, -3.333, -8.332], [5.773, -3.338, -8.278], [3.845, -6.637, -8.234], [7.728, -0.028, -8.224], [-1.902, -9.979, -8.18], [1.902, -3.337, -8.092], [1.939, -9.975, -8.058], [9.634, -5.56, -7.531], [5.797, -5.556, -7.488], [7.704, -8.849, -7.48], [7.705, -2.246, -7.47], [1.894, -5.585, -7.457], [0.0, -8.833, -7.444], [3.896, -8.865, -7.444], [-0.038, -2.214, -7.44], [3.864, -2.236, -7.428], [3.846, -2.221, -5.104], [7.693, -2.221, -5.104], [3.846, -8.883, -5.104], [1.923, -5.552, -5.104], [0.0, -2.221, -5.104], [7.693, -8.883, -5.104], [5.77, -5.552, -5.104], [0.0, -8.883, -5.104], [9.616, -5.552, -5.104], [5.77, -1.11, -4.318], [9.616, -1.11, -4.318], [5.77, -7.773, -4.318], [3.846, -4.442, -4.318], [1.923, -1.11, -4.318], [9.616, -7.773, -4.318], [7.693, -4.442, -4.318], [1.923, -7.773, -4.318], [0.0, -4.442, -4.318], [5.77, -1.11, -1.963], [9.616, -1.11, -1.963], [5.77, -7.773, -1.963], [3.846, -4.442, -1.963], [1.923, -1.11, -1.963], [9.616, -7.773, -1.963], [7.693, -4.442, -1.963], [1.923, -7.773, -1.963], [0.0, -4.442, -1.963], [7.693, 0.0, -1.178], [0.0, 0.0, -1.178], [7.693, -6.662, -1.178], [5.77, -3.331, -1.178], [3.846, 0.0, -1.178], [0.0, -6.662, -1.178], [9.616, -3.331, -1.178], [3.846, -6.662, -1.178], [1.923, -3.331, -1.178], [7.693, 0.0, 1.178], [0.0, 0.0, 1.178], [7.693, -6.662, 1.178], [5.77, -3.331, 1.178], [3.846, 0.0, 1.178], [0.0, -6.662, 1.178], [9.616, -3.331, 1.178], [3.846, -6.662, 1.178], [1.923, -3.331, 1.178], [7.693, -8.883, 1.963], [0.0, -8.883, 1.963], [9.616, -5.552, 1.963], [7.693, -2.221, 1.963], [3.846, -8.883, 1.963], [1.923, -5.552, 1.963], [0.0, -2.221, 1.963], [5.77, -5.552, 1.963], [3.846, -2.221, 1.963], [7.693, -8.883, 4.318], [0.0, -8.883, 4.318], [9.616, -5.552, 4.318], [7.693, -2.221, 4.318], [3.846, -8.883, 4.318], [1.923, -5.552, 4.318], [0.0, -2.221, 4.318], [5.77, -5.552, 4.318], [3.846, -2.221, 4.318], [9.616, -7.773, 5.104], [1.923, -7.773, 5.104], [0.0, -4.442, 5.104], [9.616, -1.11, 5.104], [5.77, -7.773, 5.104], [3.846, -4.442, 5.104], [1.923, -1.11, 5.104], [7.693, -4.442, 5.104], [5.77, -1.11, 5.104], [9.571, -7.756, 7.417], [1.947, -7.797, 7.436], [9.594, -1.145, 7.445], [1.968, -1.121, 7.452], [0.005, -4.413, 7.46], [5.772, -7.768, 7.462], [7.643, -4.426, 7.49], [5.76, -1.138, 7.503], [3.842, -4.416, 7.509], [0.008, -0.013, 8.053], [-0.004, -6.677, 8.057], [7.689, -0.001, 8.225], [3.846, -6.658, 8.229], [9.59, -3.366, 8.266], [7.674, -6.636, 8.284], [1.94, -9.986, 8.314], [1.916, -3.31, 8.348], [5.745, -3.333, 8.434], [0.038, -0.01, 10.335], [-0.014, -6.729, 10.335], [7.697, -0.013, 10.573], [3.862, -6.691, 10.581], [9.579, -3.402, 10.638], [7.68, -6.608, 10.67], [1.958, -9.989, 10.717], [1.902, -3.29, 10.773], [5.72, -3.35, 10.918], [7.769, -8.883, 11.135], [1.853, -5.627, 11.197], [-0.049, -8.882, 11.26], [-0.117, -2.138, 11.301], [9.733, -5.667, 11.359], [3.919, -8.868, 11.461], [7.727, -2.182, 11.47], [5.709, -5.659, 11.601], [3.797, -2.14, 11.659], [8.598, -9.182, 13.213], [10.542, -1.397, 13.306], [1.119, -5.944, 13.319], [-0.732, -8.684, 13.445], [-1.103, -6.251, 13.491], [8.248, -1.751, 13.676], [4.386, -8.593, 13.702], [5.28, -6.423, 13.778], [3.63, -1.462, 13.845], [7.783, -3.961, 14.094], [1.74, -4.068, 14.225], [5.536, -1.47, 14.963], [2.319, -8.698, 14.97], [7.401, -6.561, 14.971], [5.8, -3.646, 15.054], [7.565, -8.744, 15.114], [0.125, -1.441, 15.189], [2.128, -6.581, 15.195], [2.171, -0.062, 15.194], [-0.134, -3.629, 15.265], [7.543, -0.126, 15.246], [9.492, -5.112, 15.331], [3.912, -5.057, 15.348], [4.908, -0.048, 16.736], [10.644, -0.037, 16.702], [1.101, -5.041, 16.664], [6.843, -5.036, 16.683], [3.036, -3.645, 17.019], [8.765, -3.677, 17.031], [-0.825, -8.681, 16.902], [4.896, -8.682, 16.961], [2.976, -1.399, 16.993], [8.674, -1.435, 16.944], [-0.925, -6.444, 16.919], [4.87, -6.408, 16.968], [5.792, -1.425, 18.439], [0.014, -1.425, 18.416], [1.911, -6.414, 18.468], [7.701, -6.412, 18.438], [5.962, -3.666, 18.44], [0.221, -3.679, 18.462], [2.084, -8.655, 18.446], [7.882, -8.655, 18.425], [-0.018, -8.906, 19.009], [5.79, -8.935, 18.987], [9.652, -3.925, 19.045], [3.863, -3.916, 19.056], [2.113, -1.156, 19.034], [7.894, -1.177, 19.021], [9.804, -6.17, 19.014], [4.022, -6.167, 19.014], [4.971, -1.167, 20.484], [10.683, -1.163, 20.441], [1.048, -6.174, 20.538], [6.822, -6.172, 20.477], [2.939, -8.916, 20.491], [8.664, -8.909, 20.519], [1.016, -3.934, 20.551], [6.818, -3.912, 20.488], [3.031, -2.526, 20.84], [8.784, -2.531, 20.778], [-0.923, -7.525, 20.758], [4.91, -7.569, 20.679]]}, "structure_relaxed_in_r2scan": {"lattice_angstrom": [[-1.923, -9.993, 0.0], [11.539, 0.0, 0.0], [-1.958, 4.793, 37.55]], "species": ["V", "V", "P", "V", "P", "V", "P", "P", "P", "P", "P", "P", "P", "P", "P", "P", "P", "P", "P", "P", "P", "P", "P", "P", "Si", "Si", "Si", "Si", "Si", "Si", "Si", "Si", "Si", "Si", "Si", "Si", "Si", "Si", "Si", "Si", "Si", "Si", "Si", "Si", "Si", "Si", "Si", "Si", "Si", "Si", "Si", "Si", "Si", "Si", "Si", "Si", "Si", "Si", "Si", "Si", "Si", "Si", "Si", "Si", "Si", "Si", "Si", "Si", "Si", "Si", "Si", "Si", "Si", "Si", "Si", "Si", "Si", "Si", "Si", "Si", "Si", "Si", "Si", "Si", "Si", "Si", "Si", "Si", "Si", "Si", "Si", "Si", "Si", "Si", "Si", "Si", "Si", "Si", "Si", "Si", "Si", "Si", "Si", "Si", "Si", "Si", "Si", "Si", "Si", "Si", "Si", "Si", "Si", "Si", "Si", "Si", "Si", "Si", "Si", "Si", "Si", "Si", "Si", "Si", "Si", "Si", "Si", "Si", "Si", "Si", "Si", "Si", "Si", "Si", "Si", "Si", "Si", "Si", "Si", "Si", "Si", "Si", "Si", "Si", "Si", "Si", "Si", "Si", "Si", "Si", "Si", "Si", "Si", "Si", "Si", "Si", "Si", "Si", "Si", "Si", "Si", "Si", "Si", "Si", "Si", "Si", "Si", "Si", "P", "P", "P", "P", "P", "P", "P", "P", "P", "P", "P", "P", "P", "P", "P", "P", "P", "P", "V", "P", "V", "V", "V", "V", "V", "V", "V", "P", "P", "P", "P", "P", "P", "P", "P", "P", "P", "P", "P", "P", "P", "P", "P", "P", "P", "P", "P", "P", "P", "P", "P", "P", "P", "P", "P", "P", "P", "P", "P", "V", "V", "V", "V"], "cartesian_positions_angstrom": [[7.806, -7.38, -15.405], [1.849, -7.394, -15.372], [3.709, -5.902, -15.314], [5.909, -2.329, -15.286], [7.893, -0.982, -15.362], [-0.152, -2.334, -15.31], [3.94, -3.73, -15.252], [6.004, -8.853, -15.175], [1.838, -0.995, -15.217], [9.651, -5.916, -15.145], [9.483, -3.755, -15.154], [-0.194, -8.814, -15.027], [5.634, -6.352, -14.329], [0.148, -6.164, -14.183], [7.605, -3.761, -13.857], [9.275, -8.677, -13.769], [0.554, -3.99, -13.713], [10.708, -0.829, -13.569], [2.727, -8.553, -13.524], [4.915, -1.011, -13.485], [4.966, -8.205, -13.371], [2.831, -3.697, -13.366], [7.574, -1.687, -13.376], [2.739, -1.468, -13.229], [9.6, -7.902, -11.579], [7.665, -4.378, -11.589], [9.713, -1.07, -11.513], [0.045, -4.367, -11.466], [2.004, -7.926, -11.411], [5.701, -1.105, -11.325], [3.727, -4.376, -11.323], [5.721, -7.857, -11.254], [1.963, -1.108, -11.11], [0.011, -6.702, -10.925], [7.716, -6.658, -10.838], [9.606, -3.305, -10.727], [5.75, -3.345, -10.66], [3.803, -6.652, -10.612], [7.715, -0.08, -10.566], [-1.932, -9.983, -10.511], [1.86, -3.332, -10.384], [3.874, -0.016, -10.35], [-0.002, -6.666, -8.428], [7.706, -6.647, -8.39], [9.61, -3.333, -8.329], [5.763, -3.34, -8.278], [3.841, -6.632, -8.244], [7.72, -0.024, -8.22], [-1.903, -9.978, -8.184], [1.891, -3.339, -8.087], [1.93, -9.976, -8.067], [9.63, -5.559, -7.528], [5.795, -5.556, -7.488], [7.701, -8.85, -7.477], [7.696, -2.245, -7.468], [1.884, -5.589, -7.458], [-0.003, -8.829, -7.444], [3.887, -8.864, -7.446], [-0.046, -2.212, -7.438], [3.857, -2.237, -7.428], [3.846, -2.221, -5.104], [7.693, -2.221, -5.104], [3.846, -8.883, -5.104], [1.923, -5.552, -5.104], [0.0, -2.221, -5.104], [7.693, -8.883, -5.104], [5.77, -5.552, -5.104], [0.0, -8.883, -5.104], [9.616, -5.552, -5.104], [5.77, -1.11, -4.318], [9.616, -1.11, -4.318], [5.77, -7.773, -4.318], [3.846, -4.442, -4.318], [1.923, -1.11, -4.318], [9.616, -7.773, -4.318], [7.693, -4.442, -4.318], [1.923, -7.773, -4.318], [0.0, -4.442, -4.318], [5.77, -1.11, -1.963], [9.616, -1.11, -1.963], [5.77, -7.773, -1.963], [3.846, -4.442, -1.963], [1.923, -1.11, -1.963], [9.616, -7.773, -1.963], [7.693, -4.442, -1.963], [1.923, -7.773, -1.963], [0.0, -4.442, -1.963], [7.693, 0.0, -1.178], [0.0, 0.0, -1.178], [7.693, -6.662, -1.178], [5.77, -3.331, -1.178], [3.846, 0.0, -1.178], [0.0, -6.662, -1.178], [9.616, -3.331, -1.178], [3.846, -6.662, -1.178], [1.923, -3.331, -1.178], [7.693, 0.0, 1.178], [0.0, 0.0, 1.178], [7.693, -6.662, 1.178], [5.77, -3.331, 1.178], [3.846, 0.0, 1.178], [0.0, -6.662, 1.178], [9.616, -3.331, 1.178], [3.846, -6.662, 1.178], [1.923, -3.331, 1.178], [7.693, -8.883, 1.963], [0.0, -8.883, 1.963], [9.616, -5.552, 1.963], [7.693, -2.221, 1.963], [3.846, -8.883, 1.963], [1.923, -5.552, 1.963], [0.0, -2.221, 1.963], [5.77, -5.552, 1.963], [3.846, -2.221, 1.963], [7.693, -8.883, 4.318], [0.0, -8.883, 4.318], [9.616, -5.552, 4.318], [7.693, -2.221, 4.318], [3.846, -8.883, 4.318], [1.923, -5.552, 4.318], [0.0, -2.221, 4.318], [5.77, -5.552, 4.318], [3.846, -2.221, 4.318], [9.616, -7.773, 5.104], [1.923, -7.773, 5.104], [0.0, -4.442, 5.104], [9.616, -1.11, 5.104], [5.77, -7.773, 5.104], [3.846, -4.442, 5.104], [1.923, -1.11, 5.104], [7.693, -4.442, 5.104], [5.77, -1.11, 5.104], [9.567, -7.761, 7.417], [1.946, -7.8, 7.434], [9.591, -1.15, 7.447], [1.972, -1.132, 7.452], [0.001, -4.417, 7.461], [5.767, -7.772, 7.46], [7.639, -4.432, 7.49], [5.756, -1.142, 7.502], [3.841, -4.413, 7.509], [0.012, -0.022, 8.049], [-0.007, -6.683, 8.055], [7.686, -0.006, 8.23], [3.841, -6.656, 8.222], [9.587, -3.375, 8.271], [7.669, -6.645, 8.283], [1.936, -9.985, 8.314], [1.908, -3.318, 8.355], [5.744, -3.336, 8.438], [0.015, -0.022, 10.333], [-0.025, -6.723, 10.335], [7.68, -0.028, 10.58], [3.862, -6.697, 10.564], [9.574, -3.407, 10.646], [7.666, -6.626, 10.666], [1.943, -10.003, 10.714], [1.903, -3.305, 10.79], [5.721, -3.359, 10.917], [7.745, -8.9, 11.14], [1.855, -5.648, 11.193], [-0.068, -8.889, 11.244], [-0.119, -2.146, 11.318], [9.713, -5.676, 11.365], [3.898, -8.87, 11.456], [7.725, -2.198, 11.491], [5.7, -5.669, 11.602], [3.798, -2.153, 11.662], [8.571, -9.195, 13.222], [10.518, -1.408, 13.322], [1.128, -5.932, 13.32], [-0.762, -8.683, 13.418], [-1.102, -6.251, 13.492], [8.229, -1.735, 13.714], [4.365, -8.56, 13.687], [5.238, -6.441, 13.761], [3.64, -1.411, 13.821], [7.763, -3.948, 14.121], [1.798, -4.073, 14.274], [5.532, -1.462, 14.952], [2.294, -8.706, 14.989], [7.447, -6.548, 14.958], [5.739, -3.635, 15.021], [7.559, -8.732, 15.126], [0.142, -1.435, 15.184], [2.131, -6.586, 15.162], [2.151, -0.04, 15.19], [-0.135, -3.615, 15.247], [7.55, -0.106, 15.242], [9.536, -5.118, 15.331], [3.901, -5.075, 15.341], [4.915, -0.057, 16.723], [10.669, -0.018, 16.707], [1.118, -5.028, 16.631], [6.899, -5.007, 16.625], [3.042, -3.655, 17.013], [8.791, -3.651, 17.026], [-0.813, -8.67, 16.93], [4.898, -8.671, 16.97], [2.998, -1.403, 16.994], [8.684, -1.41, 16.945], [-0.89, -6.42, 16.931], [4.903, -6.4, 16.947], [5.817, -1.413, 18.445], [0.032, -1.416, 18.42], [1.943, -6.417, 18.479], [7.714, -6.416, 18.437], [6.003, -3.636, 18.429], [0.238, -3.654, 18.453], [2.103, -8.65, 18.454], [7.894, -8.646, 18.447], [-0.001, -8.897, 19.019], [5.793, -8.932, 18.978], [9.667, -3.929, 19.04], [3.902, -3.915, 19.033], [2.135, -1.138, 19.033], [7.919, -1.156, 19.028], [9.822, -6.158, 19.016], [4.064, -6.15, 18.999], [4.978, -1.177, 20.482], [10.701, -1.163, 20.448], [1.083, -6.154, 20.526], [6.813, -6.153, 20.454], [2.949, -8.928, 20.495], [8.681, -8.912, 20.536], [1.042, -3.902, 20.539], [6.833, -3.892, 20.491], [3.048, -2.52, 20.872], [8.818, -2.515, 20.819], [-0.907, -7.498, 20.775], [4.908, -7.571, 20.695]]}}, {"contact_face": "(110)", "contact_strains_percent": [0.6, -3.3], "area_angstrom2": 102.5, "formula": "P71Si116V18", "electron_barrier_eV": 0.33, "hole_barrier_eV": 0.79, "interface_energy_J_per_m2": 1.13, "rough_electron_barriers_at_the_semiconductors_upper_and_lower_faces_from_the_field_in_its_middle_eV": [0.13, 0.52], "k_mesh": [4, 2, 1], "largest_force_eV_per_angstrom": 0.119, "relaxation_settled": true, "thickest_mixed_layer_angstrom": 0.5, "contact_atoms": 89, "contact_atoms_over_3.6_angstrom_from_the_semiconductors": 61, "structure_from_the_learned_potential": {"lattice_angstrom": [[-7.693, 0.0, 0.0], [3.846, -13.324, 0.0], [-3.922, 6.143, 36.571]], "species": ["P", "P", "P", "P", "P", "P", "V", "P", "V", "P", "V", "P", "P", "V", "V", "P", "V", "P", "P", "P", "P", "Si", "P", "P", "Si", "P", "Si", "Si", "P", "Si", "Si", "Si", "Si", "Si", "Si", "Si", "Si", "Si", "Si", "Si", "Si", "Si", "Si", "Si", "Si", "Si", "Si", "Si", "Si", "Si", "Si", "Si", "Si", "Si", "Si", "Si", "Si", "Si", "Si", "Si", "Si", "Si", "Si", "Si", "Si", "Si", "Si", "Si", "Si", "Si", "Si", "Si", "Si", "Si", "Si", "Si", "Si", "Si", "Si", "Si", "Si", "Si", "Si", "Si", "Si", "Si", "Si", "Si", "Si", "Si", "Si", "Si", "Si", "Si", "Si", "Si", "Si", "Si", "Si", "Si", "Si", "Si", "Si", "Si", "Si", "Si", "Si", "Si", "Si", "Si", "Si", "Si", "Si", "Si", "Si", "Si", "Si", "Si", "Si", "Si", "Si", "Si", "Si", "Si", "Si", "Si", "Si", "Si", "Si", "Si", "Si", "Si", "Si", "Si", "Si", "Si", "Si", "Si", "Si", "Si", "Si", "P", "P", "P", "P", "P", "P", "P", "P", "P", "P", "V", "V", "P", "V", "P", "P", "V", "P", "V", "P", "P", "V", "P", "P", "P", "P", "P", "P", "P", "P", "P", "P", "P", "P", "P", "P", "P", "P", "P", "P", "V", "V", "V", "P", "P", "P", "P", "P", "P", "V", "V", "V", "P", "P", "P", "P", "P", "P", "P", "P", "P", "P", "P", "P"], "cartesian_positions_angstrom": [[-4.054, -4.038, -13.952], [3.609, -12.876, -13.932], [-0.227, -8.453, -13.905], [-3.487, -7.346, -13.267], [0.285, -11.724, -13.238], [0.364, -2.914, -13.202], [1.361, -9.781, -12.661], [-2.57, -1.389, -12.645], [-6.452, -0.897, -12.597], [-2.499, -10.341, -12.465], [-2.547, -5.376, -12.476], [1.276, -5.909, -12.363], [-1.518, -3.296, -12.14], [-5.387, -3.796, -12.05], [-1.651, -8.223, -12.023], [-1.481, -12.272, -12.012], [2.144, -12.578, -12.032], [-5.269, -7.763, -11.996], [-4.429, -1.698, -11.554], [-4.423, -10.65, -11.514], [-0.544, -6.374, -11.145], [-3.506, -7.075, -10.653], [-3.724, -4.758, -10.607], [-0.269, -0.476, -10.517], [0.181, -12.982, -10.525], [-1.003, -9.647, -10.327], [1.125, -10.601, -10.376], [-0.837, -2.632, -10.147], [-6.545, -3.606, -10.123], [-0.022, -6.578, -8.574], [-3.824, -6.676, -8.326], [-7.693, -0.007, -8.277], [-1.867, -9.95, -8.249], [-1.947, -3.284, -8.217], [-0.017, -13.28, -8.215], [1.873, -10.026, -8.229], [-5.848, -3.346, -8.053], [0.014, -8.766, -7.494], [-1.892, -5.55, -7.532], [-3.851, -8.898, -7.521], [-5.8, -5.616, -7.508], [-1.935, -12.178, -7.482], [-3.881, -2.186, -7.485], [1.93, -12.222, -7.434], [-0.042, -2.18, -7.346], [0.0, -2.221, -5.104], [1.923, -12.214, -5.104], [0.0, -8.883, -5.104], [-3.846, -2.221, -5.104], [-1.923, -12.214, -5.104], [-3.846, -8.883, -5.104], [-5.77, -5.552, -5.104], [-1.923, -5.552, -5.104], [-5.77, -1.11, -4.318], [-3.846, -11.104, -4.318], [1.923, -7.773, -4.318], [-1.923, -1.11, -4.318], [0.0, -11.104, -4.318], [-1.923, -7.773, -4.318], [-3.846, -4.442, -4.318], [0.0, -4.442, -4.318], [-5.77, -1.11, -1.963], [-3.846, -11.104, -1.963], [1.923, -7.773, -1.963], [-1.923, -1.11, -1.963], [0.0, -11.104, -1.963], [-1.923, -7.773, -1.963], [-3.846, -4.442, -1.963], [0.0, -4.442, -1.963], [-3.846, 0.0, -1.178], [-1.923, -9.993, -1.178], [-3.846, -6.662, -1.178], [0.0, 0.0, -1.178], [1.923, -9.993, -1.178], [0.0, -6.662, -1.178], [-1.923, -3.331, -1.178], [-5.77, -3.331, -1.178], [-3.846, 0.0, 1.178], [-1.923, -9.993, 1.178], [-3.846, -6.662, 1.178], [0.0, 0.0, 1.178], [1.923, -9.993, 1.178], [0.0, -6.662, 1.178], [-1.923, -3.331, 1.178], [-5.77, -3.331, 1.178], [1.923, -12.214, 1.963], [0.0, -8.883, 1.963], [-1.923, -5.552, 1.963], [-1.923, -12.214, 1.963], [-3.846, -8.883, 1.963], [-5.77, -5.552, 1.963], [0.0, -2.221, 1.963], [-3.846, -2.221, 1.963], [1.923, -12.214, 4.318], [0.0, -8.883, 4.318], [-1.923, -5.552, 4.318], [-1.923, -12.214, 4.318], [-3.846, -8.883, 4.318], [-5.77, -5.552, 4.318], [0.0, -2.221, 4.318], [-3.846, -2.221, 4.318], [-3.846, -11.104, 5.104], [1.923, -7.773, 5.104], [0.0, -4.442, 5.104], [0.0, -11.104, 5.104], [-1.923, -7.773, 5.104], [-3.846, -4.442, 5.104], [-5.77, -1.11, 5.104], [-1.923, -1.11, 5.104], [-3.889, -11.096, 7.443], [-5.756, -1.15, 7.441], [-1.906, -1.104, 7.448], [-1.893, -7.773, 7.458], [-3.864, -4.421, 7.459], [-0.053, -11.116, 7.473], [1.94, -7.77, 7.476], [-0.018, -4.449, 7.502], [-7.647, 0.004, 8.177], [-3.798, -6.641, 8.211], [-3.849, -0.037, 8.214], [-1.992, -9.988, 8.246], [1.87, -10.003, 8.248], [-1.955, -3.305, 8.254], [0.024, -6.68, 8.309], [-5.787, -3.345, 8.319], [-3.735, -13.309, 10.508], [-3.721, -6.578, 10.552], [-3.86, -0.076, 10.558], [-2.1, -9.965, 10.609], [1.797, -10.011, 10.614], [-2.009, -3.242, 10.62], [0.062, -6.708, 10.705], [-5.798, -3.346, 10.725], [1.965, -12.307, 11.173], [-0.05, -2.16, 11.341], [-4.058, -8.75, 11.347], [-1.834, -12.187, 11.373], [-5.652, -5.599, 11.388], [-0.16, -8.968, 11.428], [-1.759, -5.418, 11.41], [-3.944, -2.216, 11.611], [2.184, -12.887, 13.323], [-0.954, -9.773, 13.457], [-0.766, -1.633, 13.444], [-1.016, -4.693, 13.478], [-4.565, -8.155, 13.507], [-1.097, -12.031, 13.548], [-5.065, -5.901, 13.61], [-3.993, -2.073, 13.987], [-0.418, -6.751, 14.299], [-4.188, -11.275, 14.486], [-3.322, -0.016, 14.918], [-3.116, -9.193, 14.992], [-3.311, -5.174, 14.968], [0.815, -4.796, 14.983], [-7.091, -0.808, 15.026], [0.48, -9.503, 15.083], [-2.078, -3.172, 15.169], [-5.92, -2.678, 15.196], [1.62, -7.511, 15.403], [-2.238, -7.081, 15.449], [1.569, -11.38, 15.523], [-2.253, -12.064, 15.589], [-1.355, -1.113, 16.121], [-1.296, -10.066, 16.267], [-5.073, -5.578, 16.252], [-0.623, -4.461, 16.777], [-4.523, -8.894, 16.832], [-0.704, -13.346, 16.881], [-3.47, -3.109, 17.387], [0.302, -7.52, 17.455], [-3.597, -12.009, 17.504], [-5.387, -2.005, 17.36], [-1.604, -6.368, 17.472], [2.217, -10.781, 17.549], [-0.64, -0.62, 18.141], [-4.355, -4.994, 18.182], [-0.56, -9.437, 18.194], [0.013, -3.917, 18.842], [-3.846, -8.343, 18.879], [-0.001, -12.809, 18.925], [-2.883, -6.353, 19.466], [0.938, -10.792, 19.498], [-6.716, -1.934, 19.404], [-2.917, -2.431, 19.476], [0.909, -6.857, 19.486], [-2.944, -11.334, 19.513], [-1.895, -13.242, 20.002], [-1.871, -4.338, 19.953], [1.942, -8.765, 19.97], [-1.939, -9.303, 20.026], [-1.946, -0.426, 20.052], [-5.769, -4.85, 20.011], [2.862, -11.756, 20.606], [-4.819, -2.848, 20.584], [-0.985, -7.296, 20.599], [-0.376, -1.753, 21.295], [-4.262, -6.192, 21.339], [-0.424, -10.646, 21.376], [-3.224, -0.385, 22.097], [0.647, -4.835, 21.997], [-3.258, -9.28, 21.942], [-1.276, -12.573, 22.059], [-1.24, -3.677, 21.986], [-5.174, -8.112, 22.004]]}, "structure_relaxed_in_r2scan": {"lattice_angstrom": [[-7.693, 0.0, 0.0], [3.846, -13.324, 0.0], [-3.92, 6.195, 36.593]], "species": ["P", "P", "P", "P", "P", "P", "V", "P", "V", "P", "V", "P", "P", "V", "V", "P", "V", "P", "P", "P", "P", "Si", "P", "P", "Si", "P", "Si", "Si", "P", "Si", "Si", "Si", "Si", "Si", "Si", "Si", "Si", "Si", "Si", "Si", "Si", "Si", "Si", "Si", "Si", "Si", "Si", "Si", "Si", "Si", "Si", "Si", "Si", "Si", "Si", "Si", "Si", "Si", "Si", "Si", "Si", "Si", "Si", "Si", "Si", "Si", "Si", "Si", "Si", "Si", "Si", "Si", "Si", "Si", "Si", "Si", "Si", "Si", "Si", "Si", "Si", "Si", "Si", "Si", "Si", "Si", "Si", "Si", "Si", "Si", "Si", "Si", "Si", "Si", "Si", "Si", "Si", "Si", "Si", "Si", "Si", "Si", "Si", "Si", "Si", "Si", "Si", "Si", "Si", "Si", "Si", "Si", "Si", "Si", "Si", "Si", "Si", "Si", "Si", "Si", "Si", "Si", "Si", "Si", "Si", "Si", "Si", "Si", "Si", "Si", "Si", "Si", "Si", "Si", "Si", "Si", "Si", "Si", "Si", "Si", "Si", "P", "P", "P", "P", "P", "P", "P", "P", "P", "P", "V", "V", "P", "V", "P", "P", "V", "P", "V", "P", "P", "V", "P", "P", "P", "P", "P", "P", "P", "P", "P", "P", "P", "P", "P", "P", "P", "P", "P", "P", "V", "V", "V", "P", "P", "P", "P", "P", "P", "V", "V", "V", "P", "P", "P", "P", "P", "P", "P", "P", "P", "P", "P", "P"], "cartesian_positions_angstrom": [[-4.042, -4.075, -13.96], [3.61, -12.917, -13.95], [-0.234, -8.485, -13.902], [-3.506, -7.373, -13.263], [0.304, -11.746, -13.244], [0.351, -2.924, -13.174], [1.344, -9.78, -12.66], [-2.574, -1.4, -12.673], [-6.427, -0.882, -12.61], [-2.512, -10.352, -12.578], [-2.581, -5.403, -12.424], [1.27, -5.89, -12.406], [-1.546, -3.301, -12.146], [-5.392, -3.795, -12.043], [-1.692, -8.234, -12.03], [-1.495, -12.248, -12.029], [2.177, -12.595, -12.051], [-5.293, -7.766, -12.002], [-4.419, -1.682, -11.554], [-4.424, -10.623, -11.535], [-0.559, -6.352, -11.206], [-3.552, -7.071, -10.647], [-3.75, -4.716, -10.559], [-0.243, -0.49, -10.522], [0.191, -12.975, -10.53], [-1.051, -9.642, -10.324], [1.103, -10.568, -10.373], [-0.851, -2.638, -10.156], [-6.554, -3.61, -10.127], [-0.027, -6.588, -8.551], [-3.837, -6.661, -8.312], [-7.687, -0.004, -8.284], [-1.861, -9.944, -8.232], [-1.941, -3.292, -8.219], [-0.006, -13.276, -8.219], [1.88, -10.019, -8.228], [-5.828, -3.344, -8.061], [0.016, -8.775, -7.479], [-1.898, -5.549, -7.526], [-3.851, -8.883, -7.511], [-5.801, -5.606, -7.498], [-1.931, -12.177, -7.486], [-3.866, -2.181, -7.487], [1.936, -12.215, -7.43], [-0.031, -2.175, -7.356], [0.0, -2.221, -5.104], [1.923, -12.214, -5.104], [0.0, -8.883, -5.104], [-3.846, -2.221, -5.104], [-1.923, -12.214, -5.104], [-3.846, -8.883, -5.104], [-5.77, -5.552, -5.104], [-1.923, -5.552, -5.104], [-5.77, -1.11, -4.318], [-3.846, -11.104, -4.318], [1.923, -7.773, -4.318], [-1.923, -1.11, -4.318], [0.0, -11.104, -4.318], [-1.923, -7.773, -4.318], [-3.846, -4.442, -4.318], [0.0, -4.442, -4.318], [-5.77, -1.11, -1.963], [-3.846, -11.104, -1.963], [1.923, -7.773, -1.963], [-1.923, -1.11, -1.963], [0.0, -11.104, -1.963], [-1.923, -7.773, -1.963], [-3.846, -4.442, -1.963], [0.0, -4.442, -1.963], [-3.846, 0.0, -1.178], [-1.923, -9.993, -1.178], [-3.846, -6.662, -1.178], [0.0, 0.0, -1.178], [1.923, -9.993, -1.178], [0.0, -6.662, -1.178], [-1.923, -3.331, -1.178], [-5.77, -3.331, -1.178], [-3.846, 0.0, 1.178], [-1.923, -9.993, 1.178], [-3.846, -6.662, 1.178], [0.0, 0.0, 1.178], [1.923, -9.993, 1.178], [0.0, -6.662, 1.178], [-1.923, -3.331, 1.178], [-5.77, -3.331, 1.178], [1.923, -12.214, 1.963], [0.0, -8.883, 1.963], [-1.923, -5.552, 1.963], [-1.923, -12.214, 1.963], [-3.846, -8.883, 1.963], [-5.77, -5.552, 1.963], [0.0, -2.221, 1.963], [-3.846, -2.221, 1.963], [1.923, -12.214, 4.318], [0.0, -8.883, 4.318], [-1.923, -5.552, 4.318], [-1.923, -12.214, 4.318], [-3.846, -8.883, 4.318], [-5.77, -5.552, 4.318], [0.0, -2.221, 4.318], [-3.846, -2.221, 4.318], [-3.846, -11.104, 5.104], [1.923, -7.773, 5.104], [0.0, -4.442, 5.104], [0.0, -11.104, 5.104], [-1.923, -7.773, 5.104], [-3.846, -4.442, 5.104], [-5.77, -1.11, 5.104], [-1.923, -1.11, 5.104], [-3.882, -11.101, 7.44], [-5.754, -1.156, 7.438], [-1.901, -1.108, 7.447], [-1.884, -7.773, 7.457], [-3.861, -4.425, 7.456], [-0.047, -11.118, 7.471], [1.944, -7.776, 7.479], [-0.009, -4.452, 7.501], [-7.641, 0.001, 8.179], [-3.792, -6.644, 8.205], [-3.848, -0.042, 8.211], [-1.987, -9.988, 8.24], [1.879, -10.014, 8.25], [-1.949, -3.31, 8.253], [0.033, -6.677, 8.317], [-5.78, -3.348, 8.321], [-3.734, -13.322, 10.509], [-3.719, -6.598, 10.54], [-3.861, -0.068, 10.551], [-2.07, -9.968, 10.596], [1.825, -10.037, 10.612], [-1.996, -3.259, 10.614], [0.068, -6.718, 10.715], [-5.783, -3.343, 10.726], [1.968, -12.326, 11.191], [-0.039, -2.169, 11.344], [-4.035, -8.773, 11.351], [-1.842, -12.187, 11.378], [-5.638, -5.593, 11.378], [-0.118, -8.984, 11.422], [-1.777, -5.445, 11.418], [-3.923, -2.214, 11.611], [2.171, -12.942, 13.333], [-0.922, -9.772, 13.442], [-0.716, -1.646, 13.46], [-1.054, -4.758, 13.496], [-4.528, -8.148, 13.497], [-1.086, -12.018, 13.554], [-5.043, -5.937, 13.609], [-3.963, -2.082, 13.976], [-0.439, -6.792, 14.284], [-4.177, -11.295, 14.491], [-3.37, 0.004, 14.924], [-3.128, -9.173, 15.023], [-3.352, -5.156, 14.99], [0.78, -4.761, 14.963], [-7.09, -0.785, 15.076], [0.495, -9.513, 15.081], [-2.062, -3.176, 15.156], [-5.934, -2.672, 15.253], [1.598, -7.483, 15.388], [-2.258, -7.075, 15.487], [1.597, -11.389, 15.541], [-2.24, -12.068, 15.588], [-1.347, -1.104, 16.135], [-1.282, -10.063, 16.265], [-5.102, -5.576, 16.258], [-0.644, -4.447, 16.775], [-4.54, -8.883, 16.84], [-0.723, -13.334, 16.907], [-3.469, -3.106, 17.418], [0.293, -7.518, 17.472], [-3.58, -12.007, 17.516], [-5.378, -2.008, 17.372], [-1.602, -6.352, 17.482], [2.232, -10.776, 17.559], [-0.631, -0.61, 18.15], [-4.353, -5.001, 18.172], [-0.564, -9.445, 18.192], [0.014, -3.918, 18.841], [-3.84, -8.335, 18.882], [-0.001, -12.8, 18.931], [-2.873, -6.343, 19.476], [0.946, -10.784, 19.519], [-6.707, -1.932, 19.414], [-2.924, -2.418, 19.5], [0.909, -6.846, 19.5], [-2.943, -11.33, 19.527], [-1.901, -13.23, 20.018], [-1.868, -4.318, 19.96], [1.945, -8.748, 19.981], [-1.944, -9.295, 20.04], [-1.963, -0.395, 20.062], [-5.776, -4.83, 20.014], [2.852, -11.728, 20.63], [-4.834, -2.82, 20.608], [-0.992, -7.292, 20.611], [-0.384, -1.72, 21.314], [-4.257, -6.156, 21.352], [-0.423, -10.604, 21.412], [-3.245, -0.359, 22.121], [0.622, -4.833, 21.975], [-3.278, -9.261, 21.957], [-1.281, -12.537, 22.067], [-1.247, -3.65, 21.99], [-5.173, -8.08, 22.008]]}}, {"contact_face": "(110)", "contact_strains_percent": [0.6, -3.3], "area_angstrom2": 102.5, "formula": "P70Si126V18", "electron_barrier_eV": 0.36, "hole_barrier_eV": 0.76, "interface_energy_J_per_m2": 1.13, "rough_electron_barriers_at_the_semiconductors_upper_and_lower_faces_from_the_field_in_its_middle_eV": [0.51, 0.21], "k_mesh": [4, 2, 1], "largest_force_eV_per_angstrom": 0.086, "relaxation_settled": true, "thickest_mixed_layer_angstrom": 0.2, "contact_atoms": 88, "contact_atoms_over_3.6_angstrom_from_the_semiconductors": 61, "structure_from_the_learned_potential": {"lattice_angstrom": [[-7.693, 0.0, 0.0], [3.846, -13.324, 0.0], [0.837, -1.934, 38.312]], "species": ["P", "P", "P", "V", "P", "P", "P", "V", "V", "P", "V", "P", "V", "P", "V", "P", "P", "P", "P", "P", "P", "P", "P", "P", "P", "Si", "Si", "Si", "Si", "Si", "Si", "Si", "Si", "Si", "Si", "Si", "Si", "Si", "Si", "Si", "Si", "Si", "Si", "Si", "Si", "Si", "Si", "Si", "Si", "Si", "Si", "Si", "Si", "Si", "Si", "Si", "Si", "Si", "Si", "Si", "Si", "Si", "Si", "Si", "Si", "Si", "Si", "Si", "Si", "Si", "Si", "Si", "Si", "Si", "Si", "Si", "Si", "Si", "Si", "Si", "Si", "Si", "Si", "Si", "Si", "Si", "Si", "Si", "Si", "Si", "Si", "Si", "Si", "Si", "Si", "Si", "Si", "Si", "Si", "Si", "Si", "Si", "Si", "Si", "Si", "Si", "Si", "Si", "Si", "Si", "Si", "Si", "Si", "Si", "Si", "Si", "Si", "Si", "Si", "Si", "Si", "Si", "Si", "Si", "Si", "Si", "Si", "Si", "Si", "Si", "Si", "Si", "Si", "Si", "Si", "Si", "Si", "Si", "Si", "Si", "Si", "Si", "Si", "Si", "Si", "Si", "Si", "Si", "Si", "Si", "P", "Si", "P", "P", "P", "P", "P", "V", "P", "V", "V", "P", "P", "P", "V", "P", "V", "P", "V", "P", "P", "P", "P", "P", "P", "P", "P", "P", "P", "P", "P", "P", "P", "P", "P", "P", "P", "V", "V", "V", "P", "P", "P", "P", "P", "P", "V", "V", "V", "P", "P", "P", "P", "P", "P", "P", "P", "P", "P", "P", "P", "P", "P", "P"], "cartesian_positions_angstrom": [[-3.186, -11.064, -16.235], [-3.055, -2.295, -16.265], [0.728, -6.667, -15.964], [-4.062, -4.248, -15.554], [-0.244, -3.594, -15.506], [-0.229, -12.602, -15.437], [-3.9, -8.092, -15.258], [3.661, -13.032, -15.322], [-0.119, -8.768, -15.223], [-1.322, -1.715, -15.03], [-4.895, -1.417, -15.035], [-1.425, -10.734, -14.938], [2.686, -10.127, -14.898], [-5.094, -6.284, -14.851], [-1.204, -5.571, -14.83], [-6.01, -3.415, -14.5], [1.615, -12.298, -14.28], [-1.968, -7.631, -13.988], [1.667, -8.297, -13.587], [-3.296, -11.274, -13.63], [-6.408, -0.674, -13.552], [-2.915, -4.246, -13.519], [0.678, -10.289, -13.471], [-2.812, -2.002, -13.441], [0.472, -4.903, -13.321], [-2.007, -7.794, -11.64], [1.852, -7.822, -11.367], [-3.713, -4.446, -11.394], [0.125, -11.002, -11.349], [-3.731, -11.168, -11.375], [-5.922, -1.023, -11.374], [-2.053, -1.209, -11.381], [0.078, -4.428, -11.213], [-3.876, -6.688, -10.725], [-0.068, -13.28, -10.692], [-1.867, -9.948, -10.651], [-0.096, -6.708, -10.649], [-5.666, -3.282, -10.648], [2.062, -10.0, -10.535], [-0.14, -0.022, -10.559], [-1.88, -3.35, -10.448], [-3.854, -6.67, -8.32], [-0.029, -13.301, -8.297], [-1.896, -9.973, -8.273], [-0.024, -6.69, -8.274], [-5.714, -3.314, -8.273], [1.975, -10.001, -8.197], [-0.05, -0.005, -8.213], [-1.895, -3.339, -8.139], [-5.776, -5.555, -7.5], [-1.948, -12.202, -7.48], [-3.81, -8.866, -7.459], [0.027, -8.892, -7.458], [-1.936, -5.581, -7.458], [-3.826, -2.192, -7.453], [1.89, -12.218, -7.444], [0.043, -2.226, -7.446], [0.0, -2.221, -5.104], [1.923, -12.214, -5.104], [0.0, -8.883, -5.104], [-3.846, -2.221, -5.104], [-1.923, -12.214, -5.104], [-3.846, -8.883, -5.104], [-5.77, -5.552, -5.104], [-1.923, -5.552, -5.104], [-5.77, -1.11, -4.318], [-3.846, -11.104, -4.318], [1.923, -7.773, -4.318], [-1.923, -1.11, -4.318], [0.0, -11.104, -4.318], [-1.923, -7.773, -4.318], [-3.846, -4.442, -4.318], [0.0, -4.442, -4.318], [-5.77, -1.11, -1.963], [-3.846, -11.104, -1.963], [1.923, -7.773, -1.963], [-1.923, -1.11, -1.963], [0.0, -11.104, -1.963], [-1.923, -7.773, -1.963], [-3.846, -4.442, -1.963], [0.0, -4.442, -1.963], [-3.846, 0.0, -1.178], [-1.923, -9.993, -1.178], [-3.846, -6.662, -1.178], [0.0, 0.0, -1.178], [1.923, -9.993, -1.178], [0.0, -6.662, -1.178], [-1.923, -3.331, -1.178], [-5.77, -3.331, -1.178], [-3.846, 0.0, 1.178], [-1.923, -9.993, 1.178], [-3.846, -6.662, 1.178], [0.0, 0.0, 1.178], [1.923, -9.993, 1.178], [0.0, -6.662, 1.178], [-1.923, -3.331, 1.178], [-5.77, -3.331, 1.178], [1.923, -12.214, 1.963], [0.0, -8.883, 1.963], [-1.923, -5.552, 1.963], [-1.923, -12.214, 1.963], [-3.846, -8.883, 1.963], [-5.77, -5.552, 1.963], [0.0, -2.221, 1.963], [-3.846, -2.221, 1.963], [1.923, -12.214, 4.318], [0.0, -8.883, 4.318], [-1.923, -5.552, 4.318], [-1.923, -12.214, 4.318], [-3.846, -8.883, 4.318], [-5.77, -5.552, 4.318], [0.0, -2.221, 4.318], [-3.846, -2.221, 4.318], [-3.846, -11.104, 5.104], [1.923, -7.773, 5.104], [0.0, -4.442, 5.104], [0.0, -11.104, 5.104], [-1.923, -7.773, 5.104], [-3.846, -4.442, 5.104], [-5.77, -1.11, 5.104], [-1.923, -1.11, 5.104], [1.865, -7.742, 7.476], [-1.983, -7.786, 7.449], [-3.806, -4.453, 7.42], [-0.086, -4.456, 7.44], [0.062, -11.113, 7.461], [-5.792, -1.129, 7.468], [-1.95, -1.071, 7.461], [-3.726, -11.096, 7.557], [-5.801, -3.411, 8.032], [-0.114, -6.664, 8.253], [2.003, -9.977, 8.21], [-3.898, -6.653, 8.286], [-0.008, -0.035, 8.306], [-3.89, -0.016, 8.303], [-1.755, -9.932, 8.369], [-1.935, -3.251, 8.301], [-5.614, -3.977, 10.232], [-0.578, -6.949, 10.573], [-4.063, -5.764, 10.484], [-0.727, -9.362, 10.535], [1.575, -9.93, 10.494], [-0.173, -0.023, 10.675], [-4.013, -0.171, 10.694], [-2.035, -3.057, 10.695], [1.764, -12.157, 11.247], [-4.248, -2.446, 11.325], [-1.994, -5.21, 11.458], [0.796, -5.415, 11.621], [-2.039, -12.546, 11.675], [-0.845, -1.727, 12.105], [-4.864, -8.896, 12.305], [-1.396, -10.512, 12.382], [-4.928, -6.639, 12.394], [-1.723, -7.534, 13.369], [-5.329, -3.112, 13.262], [2.056, -11.975, 13.45], [-2.567, -0.775, 13.782], [-2.518, -13.463, 13.72], [-2.789, -9.449, 13.944], [1.382, -5.189, 13.888], [1.245, -9.085, 13.923], [-2.468, -4.85, 13.721], [0.22, -7.143, 14.319], [0.324, -2.225, 14.223], [-3.636, -11.581, 14.301], [0.125, -11.047, 14.408], [-3.445, -2.86, 14.314], [-3.643, -6.707, 14.477], [-0.621, -4.264, 14.802], [-0.691, -13.123, 14.89], [-4.651, -8.636, 15.135], [-1.238, -0.929, 15.635], [-1.337, -9.718, 15.784], [-5.065, -5.354, 15.794], [-6.075, -2.262, 16.252], [1.519, -11.139, 16.363], [-2.273, -6.683, 16.381], [-4.145, -3.417, 16.349], [3.456, -12.302, 16.322], [-0.366, -7.818, 16.399], [-1.353, -4.733, 16.884], [-1.385, -13.652, 16.92], [2.427, -9.24, 17.112], [-1.945, -1.438, 17.704], [-1.968, -10.293, 17.82], [-5.792, -5.885, 17.787], [-2.912, -12.314, 18.282], [0.924, -7.879, 18.371], [-2.884, -3.435, 18.289], [-6.705, -2.91, 18.297], [0.973, -11.803, 18.395], [-2.873, -7.348, 18.42], [-3.914, -5.446, 18.875], [-0.051, -1.003, 18.811], [-0.054, -9.895, 18.912], [-3.875, -9.376, 18.974], [-0.033, -4.912, 18.811], [-3.869, -0.496, 18.841], [-0.968, -6.916, 19.474], [-4.82, -2.483, 19.413], [2.871, -11.382, 19.49], [-1.508, -3.574, 20.123], [-1.539, -12.479, 20.145], [2.222, -8.088, 20.296], [1.221, -4.904, 20.776], [-2.588, -0.53, 20.847], [-2.496, -9.432, 20.966], [-4.591, -6.136, 20.868], [-0.66, -1.659, 20.865], [-0.626, -10.598, 20.954], [-1.647, -7.466, 21.51], [-5.499, -3.021, 21.467], [2.173, -11.936, 21.528]]}, "structure_relaxed_in_r2scan": {"lattice_angstrom": [[-7.693, 0.0, 0.0], [3.846, -13.324, 0.0], [0.83, -1.972, 38.353]], "species": ["P", "P", "P", "V", "P", "P", "P", "V", "V", "P", "V", "P", "V", "P", "V", "P", "P", "P", "P", "P", "P", "P", "P", "P", "P", "Si", "Si", "Si", "Si", "Si", "Si", "Si", "Si", "Si", "Si", "Si", "Si", "Si", "Si", "Si", "Si", "Si", "Si", "Si", "Si", "Si", "Si", "Si", "Si", "Si", "Si", "Si", "Si", "Si", "Si", "Si", "Si", "Si", "Si", "Si", "Si", "Si", "Si", "Si", "Si", "Si", "Si", "Si", "Si", "Si", "Si", "Si", "Si", "Si", "Si", "Si", "Si", "Si", "Si", "Si", "Si", "Si", "Si", "Si", "Si", "Si", "Si", "Si", "Si", "Si", "Si", "Si", "Si", "Si", "Si", "Si", "Si", "Si", "Si", "Si", "Si", "Si", "Si", "Si", "Si", "Si", "Si", "Si", "Si", "Si", "Si", "Si", "Si", "Si", "Si", "Si", "Si", "Si", "Si", "Si", "Si", "Si", "Si", "Si", "Si", "Si", "Si", "Si", "Si", "Si", "Si", "Si", "Si", "Si", "Si", "Si", "Si", "Si", "Si", "Si", "Si", "Si", "Si", "Si", "Si", "Si", "Si", "Si", "Si", "Si", "P", "Si", "P", "P", "P", "P", "P", "V", "P", "V", "V", "P", "P", "P", "V", "P", "V", "P", "V", "P", "P", "P", "P", "P", "P", "P", "P", "P", "P", "P", "P", "P", "P", "P", "P", "P", "P", "V", "V", "V", "P", "P", "P", "P", "P", "P", "V", "V", "V", "P", "P", "P", "P", "P", "P", "P", "P", "P", "P", "P", "P", "P", "P", "P"], "cartesian_positions_angstrom": [[-3.168, -11.074, -16.238], [-3.069, -2.266, -16.269], [0.752, -6.646, -16.003], [-4.045, -4.237, -15.576], [-0.218, -3.609, -15.527], [-0.209, -12.602, -15.52], [-3.918, -8.129, -15.297], [3.644, -13.036, -15.372], [-0.094, -8.744, -15.227], [-1.322, -1.725, -15.04], [-4.941, -1.352, -15.078], [-1.362, -10.716, -15.001], [2.678, -10.157, -14.888], [-5.067, -6.283, -14.883], [-1.186, -5.623, -14.849], [-5.992, -3.422, -14.519], [1.621, -12.386, -14.281], [-1.955, -7.678, -13.998], [1.652, -8.339, -13.599], [-3.109, -11.495, -13.578], [-6.351, -0.438, -13.549], [-2.908, -4.268, -13.522], [0.664, -10.347, -13.505], [-2.792, -2.023, -13.43], [0.505, -4.95, -13.339], [-2.009, -7.783, -11.646], [1.84, -7.808, -11.383], [-3.747, -4.446, -11.409], [0.098, -11.014, -11.367], [-3.756, -11.166, -11.352], [-5.933, -1.006, -11.37], [-2.035, -1.202, -11.397], [0.041, -4.426, -11.243], [-3.885, -6.684, -10.725], [-0.063, -13.29, -10.693], [-1.88, -9.941, -10.657], [-0.098, -6.698, -10.643], [-5.703, -3.277, -10.668], [2.022, -9.988, -10.544], [-0.146, -0.022, -10.532], [-1.912, -3.344, -10.462], [-3.861, -6.671, -8.323], [-0.031, -13.303, -8.301], [-1.901, -9.974, -8.276], [-0.037, -6.691, -8.27], [-5.723, -3.31, -8.287], [1.974, -10.004, -8.205], [-0.056, -0.006, -8.197], [-1.901, -3.341, -8.151], [-5.783, -5.552, -7.507], [-1.948, -12.202, -7.48], [-3.814, -8.865, -7.459], [0.023, -8.893, -7.459], [-1.947, -5.578, -7.457], [-3.834, -2.194, -7.456], [1.884, -12.216, -7.442], [0.037, -2.23, -7.447], [0.0, -2.221, -5.104], [1.923, -12.214, -5.104], [0.0, -8.883, -5.104], [-3.846, -2.221, -5.104], [-1.923, -12.214, -5.104], [-3.846, -8.883, -5.104], [-5.77, -5.552, -5.104], [-1.923, -5.552, -5.104], [-5.77, -1.11, -4.318], [-3.846, -11.104, -4.318], [1.923, -7.773, -4.318], [-1.923, -1.11, -4.318], [0.0, -11.104, -4.318], [-1.923, -7.773, -4.318], [-3.846, -4.442, -4.318], [0.0, -4.442, -4.318], [-5.77, -1.11, -1.963], [-3.846, -11.104, -1.963], [1.923, -7.773, -1.963], [-1.923, -1.11, -1.963], [0.0, -11.104, -1.963], [-1.923, -7.773, -1.963], [-3.846, -4.442, -1.963], [0.0, -4.442, -1.963], [-3.846, 0.0, -1.178], [-1.923, -9.993, -1.178], [-3.846, -6.662, -1.178], [0.0, 0.0, -1.178], [1.923, -9.993, -1.178], [0.0, -6.662, -1.178], [-1.923, -3.331, -1.178], [-5.77, -3.331, -1.178], [-3.846, 0.0, 1.178], [-1.923, -9.993, 1.178], [-3.846, -6.662, 1.178], [0.0, 0.0, 1.178], [1.923, -9.993, 1.178], [0.0, -6.662, 1.178], [-1.923, -3.331, 1.178], [-5.77, -3.331, 1.178], [1.923, -12.214, 1.963], [0.0, -8.883, 1.963], [-1.923, -5.552, 1.963], [-1.923, -12.214, 1.963], [-3.846, -8.883, 1.963], [-5.77, -5.552, 1.963], [0.0, -2.221, 1.963], [-3.846, -2.221, 1.963], [1.923, -12.214, 4.318], [0.0, -8.883, 4.318], [-1.923, -5.552, 4.318], [-1.923, -12.214, 4.318], [-3.846, -8.883, 4.318], [-5.77, -5.552, 4.318], [0.0, -2.221, 4.318], [-3.846, -2.221, 4.318], [-3.846, -11.104, 5.104], [1.923, -7.773, 5.104], [0.0, -4.442, 5.104], [0.0, -11.104, 5.104], [-1.923, -7.773, 5.104], [-3.846, -4.442, 5.104], [-5.77, -1.11, 5.104], [-1.923, -1.11, 5.104], [1.891, -7.74, 7.471], [-1.954, -7.786, 7.445], [-3.804, -4.452, 7.423], [-0.09, -4.458, 7.442], [0.046, -11.102, 7.457], [-5.794, -1.13, 7.468], [-1.956, -1.079, 7.463], [-3.748, -11.103, 7.55], [-5.8, -3.41, 8.033], [-0.079, -6.669, 8.254], [1.987, -9.972, 8.206], [-3.863, -6.653, 8.29], [-0.016, -0.038, 8.301], [-3.893, -0.002, 8.291], [-1.789, -9.947, 8.36], [-1.94, -3.255, 8.316], [-5.585, -4.012, 10.223], [-0.512, -7.002, 10.57], [-3.996, -5.769, 10.501], [-0.78, -9.392, 10.515], [1.532, -9.89, 10.483], [-0.185, 0.009, 10.665], [-4.008, -0.153, 10.681], [-2.036, -3.057, 10.715], [1.756, -12.113, 11.231], [-4.257, -2.439, 11.295], [-1.901, -5.212, 11.49], [0.742, -5.365, 11.627], [-2.041, -12.524, 11.668], [-0.872, -1.679, 12.113], [-4.872, -8.861, 12.267], [-1.37, -10.513, 12.397], [-4.887, -6.595, 12.424], [-1.736, -7.493, 13.32], [-5.349, -3.07, 13.248], [2.084, -11.953, 13.442], [-2.572, -0.745, 13.811], [-2.53, -13.454, 13.725], [-2.793, -9.435, 13.935], [1.345, -5.13, 13.902], [1.246, -9.048, 13.912], [-2.492, -4.81, 13.744], [0.185, -7.126, 14.304], [0.342, -2.23, 14.233], [-3.622, -11.588, 14.333], [0.182, -11.048, 14.419], [-3.462, -2.836, 14.323], [-3.65, -6.686, 14.494], [-0.65, -4.239, 14.82], [-0.697, -13.116, 14.884], [-4.651, -8.63, 15.122], [-1.219, -0.941, 15.65], [-1.325, -9.726, 15.777], [-5.064, -5.363, 15.809], [-6.071, -2.248, 16.262], [1.552, -11.133, 16.381], [-2.266, -6.674, 16.403], [-4.159, -3.408, 16.358], [3.467, -12.308, 16.349], [-0.374, -7.826, 16.401], [-1.377, -4.717, 16.906], [-1.378, -13.637, 16.924], [2.452, -9.23, 17.115], [-1.955, -1.444, 17.713], [-1.967, -10.299, 17.822], [-5.806, -5.882, 17.798], [-2.913, -12.32, 18.304], [0.913, -7.874, 18.375], [-2.906, -3.435, 18.304], [-6.708, -2.92, 18.302], [0.992, -11.808, 18.406], [-2.872, -7.356, 18.436], [-3.915, -5.462, 18.89], [-0.053, -1.019, 18.81], [-0.048, -9.914, 18.908], [-3.855, -9.394, 18.99], [-0.03, -4.932, 18.828], [-3.864, -0.502, 18.849], [-0.964, -6.937, 19.496], [-4.828, -2.501, 19.426], [2.892, -11.407, 19.516], [-1.521, -3.602, 20.155], [-1.53, -12.51, 20.186], [2.244, -8.111, 20.308], [1.228, -4.935, 20.799], [-2.568, -0.536, 20.842], [-2.47, -9.463, 21.006], [-4.586, -6.159, 20.882], [-0.665, -1.688, 20.858], [-0.606, -10.619, 20.944], [-1.659, -7.472, 21.528], [-5.539, -3.03, 21.48], [2.18, -11.954, 21.569]]}}], "notes_on_the_results": {"notes": ["at electron barriers under 0.11 eV the Fermi level is inside r²SCAN's own conduction band, whose electrons may hold the barrier up", "the search could add or remove atoms at the chemical potentials given, as if from a reservoir, and the interface energy includes what that gained; had the two crystals been their only source, with pure elements left over, the same cells would give 1.18 J/m², or less if those elements reacted in turn"]}, "run_times": ["structure search with the learned potential PET-MAD, 7 runs (205 to 266 atoms): 778 to 2,272 s each on 16 vCPUs (AMD EPYC, Intel Xeon).", "r²SCAN relaxation in our DFT code, 3 runs (205 to 231 atoms): 143 to 187 s each on 16 vCPUs (AMD EPYC).", "r²SCAN single point in our DFT code (231 atoms): 865 s on 16 vCPUs (AMD EPYC).", "r²SCAN single point in our DFT code, 2 runs (205 to 214 atoms): 130 to 383 s each on 16 vCPUs (AMD EPYC, Intel Xeon)."]}